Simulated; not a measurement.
{"formula": "InTi3N2", "space_group": "P6_3/mmc", "property": "optical response and colour of a metal", "method": {"name": "r²SCAN", "program": "dft", "known_error": "In our tests on 21 metals, its reflectance near 633 nm missed the measured one by 4 percentage points in the median, but by 19 to 28 in copper, TiN and AuAl₂, and in an earlier test by 38 in VN."}, "notes": ["The spectrum is that of independent particles, without local fields or spin–orbit coupling. The free electrons' damping isn't calculated, but taken as 0.1 eV. The transitions between bands are smeared by 0.1 eV, and their lifetimes, which would smooth peaks and dips, are left out.", "A reflectance is a flat surface's at normal incidence, and the colour is that of its mirror reflection in daylight. They and ε are means over polarisations. The film is free-standing and has that mean ε, and the sunlight is AM1.5G. The sphere is far smaller than the wavelength, and a value for a range is a mean over photon energy.", "The lowest plasmon is taken as the first energy at which ε₁ rises through zero with an ε₂ under 2, or under 5 if that zero is sharp. The strongest peak of energy loss can lie far higher. Over 8 eV ε₁ often grazes zero, so the plasmon can be many eV wide, and another zero could have counted. Its energy hasn't been tested against measurement."], "structure": {"cell": {"a": 3.054, "c": 18.824}, "sites": [["In", "2b", 0, 0, 0.25], ["Ti", "2a", 0, 0, 0], ["Ti", "4f", "1/3", "2/3", 0.1225], ["N", "4f", "1/3", "2/3", 0.5659]], "relaxed_in": "r²SCAN", "starting_structure": "a calculated one from the Open Quantum Materials Database"}, "values": {"unscreened_plasma_energy_of_free_electrons_eV": 2.86, "least_unscreened_plasma_energy_over_polarisations_eV": 2.75, "polarisation_of_plasmon_and_onset": "none, as they are those of the mean ε", "lowest_plasmon_eV": 14.37, "interband_onset_eV": null, "reflectance_percent": {"450 nm": 56, "550 nm": 55, "633 nm": 61, "650 nm": 61}, "permittivity_at_633_nm": {"ε1": -5.4, "ε2": 25}, "interband_ε2": {"0.5 eV": 56, "0.75 eV": 47, "1 eV": 47, "1.25 eV": 41, "1.5 eV": 29, "2 eV": 23, "3 eV": 10, "5 eV": 8.7}, "plasmonic_quality_−ε1/ε2_at_633_nm": 0.22, "colour_CIELAB": {"L*": 80, "a*": 2, "b*": 1, "C*": 3}, "sunlight_absorbed_by_an_opaque_piece_percent": 40, "daylight_through_a_10_nm_film_percent": 22, "width_of_hyperbolic_range_eV": 0.0, "absorption_of_a_small_sphere_in_water_um2_per_um3": {"400 to 700 nm": 17, "700 to 1350 nm": 4.1}, "mean_interband_ε2_from_800_to_2500_nm": 43}, "ground_state": {"method": "r²SCAN", "program": "dft", "energy_above_hull_meV_per_atom": 19, "magnetic_order": "none"}, "notes_on_the_results": {"notes": ["The free electrons' plasma energy is 2.86 eV (2.9 across c and 2.7 along c). The mean ε₁ first rises through zero at 0.40 eV, but with an ε₂ of 71 that is too damped to count as a plasmon. The lowest zero that is sharp, or has little loss, is the plasmon at 14.37 eV. By axis, the lowest plasmons are: none under 8 eV (a zero at 0.35 eV is too damped) across c and 6.76 eV (a zero at 0.49 eV is too damped) along c.", "The mean ε₂ of the transitions between bands is already over 1 at 0.3 eV, the lowest energy that is looked at, so no onset is given. A clear window, in which it stays under 1 just above the plasmon, is looked for only where the plasmon lies under 5 eV.", "At 633 nm, depending on the polarisation, it reflects 62% across c and 59% along c, a contrast of 3 points.", "The absorption of a small sphere of it in water has no strong, clear peak between 0.5 and 5 eV, but rises to 56 μm² per μm³ by 5 eV. The sphere's plasmon needs ε₁ near −3.5 and a small ε₂.", "From 6.11 eV to 7.07 eV, ε₁ is negative for one polarisation and positive for another, and that is the widest of several such stretches. But to count as hyperbolic it has to be larger in size than ε₂ in both, and no such range is 0.05 eV wide. Within that stretch it comes nearest at 6.92 eV, where ε is −3.4 + 8.6i across c and 1.3 + 5.9i along c."]}, "run_times": {"this_property": ["r²SCAN single point with independent-particle optics (12 atoms, 588 k-points, 79 empty bands): 19 min on 4 vCPUs (AMD EPYC)."]}}